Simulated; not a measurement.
{"formula": "TlCa2BiCl8", "space_group": "P2/m", "property": "spin–orbit splittings at the band edges", "method": {"name": "r²SCAN with spin–orbit coupling", "program": "dft", "known_error": "In our tests on 11 semiconductors with no atom heavier than tellurium, r²SCAN's split-off energies were typically 5% under the measured ones (in Carrier and Wei, arXiv:cond-mat/0403409), while its gaps are usually too narrow, and its spin splittings have had only one test against measurement (Sakano et al., arXiv:1205.3005)."}, "notes": ["The bands, and so the gap, were made self-consistent with spin–orbit coupling, with no atom moved.", "The crystal has an inversion, which with time reversal keeps every level twofold, so no band's spins are split.", "Coordinates of k are in the reciprocal axes of the conventional cell.", "The remaining notes are on the crystal's structure and ground state.", "Without spin–orbit coupling, the gap in r²SCAN+rVV10 of a compound of Pb, Bi or Po can be far wider than the real one, as it is in PbTe and Bi₂Te₃.", "With spin–orbit coupling a gap in r²SCAN+rVV10 is usually too narrow, so it needn't be nearer the real one than the gap without."], "values": {"r²SCAN_gap_without_the_coupling_eV": 2.99, "r²SCAN_gap_with_the_coupling_eV": 2.07, "valence_top_at": "near k = (0.47, 0.5, −0.03)", "conduction_bottom_at": "zone-boundary point k = (0.5, 0, 0)", "valence_spin_splitting_meV": 0, "valence_spin_splitting_coefficient_α_eV_Å": 0, "conduction_spin_splitting_meV": 0, "conduction_spin_splitting_coefficient_α_eV_Å": 0}, "structure": {"cell": {"a": 6.329, "b": 8.57, "c": 6.574, "beta": 90.05}, "sites": [["Tl", "1a", 0, 0, 0], ["Ca", "2l", 0.5, 0.2458, 0.5], ["Bi", "1b", 0, 0.5, 0], ["Cl", "2m", 0.2642, 0, 0.6164], ["Cl", "2n", 0.2539, 0.5, 0.6548], ["Cl", "4o", 0.2612, 0.282, 0.157]], "relaxed_in": "r²SCAN+rVV10", "starting_structure": "a calculated one from the Alexandria database"}, "ground_state": {"method": "r²SCAN+rVV10", "program": "dft", "energy_above_hull_meV_per_atom": 69, "magnetic_order": "none"}, "notes_on_the_results": {"notes": ["Without the coupling, the conduction edge at the zone-boundary point k = (0.5, 0.5, 0) has three levels within 1.02 eV. With it, the second pair of levels there lies 1.79 eV higher than the first, and the third 2.33 eV higher. The closest fit to one threefold level has a split-off energy of 1.90 eV. That doesn't count as a value, since levels so far apart may be unrelated, and fit by chance.", "Without the coupling, the valence edge isn't a threefold level that lies clear of the other bands, so it gets no split-off energy."]}, "run_times": {"this_property": ["r²SCAN single point, 2 runs (12 atoms): 15 s (36 k-points) and 19 s (96 k-points) on 4 vCPUs (Intel Xeon).", "r²SCAN single point with band energies (12 atoms, 36 k-points, bands at 90 k-points): 6 s on 16 vCPUs (AMD EPYC).", "r²SCAN single point with band energies, 2 runs (12 atoms, 36 k-points): 17 s (bands at 23 k-points) and 19 s (bands at 30 k-points) on 4 vCPUs (Intel Xeon).", "r²SCAN+SOC single point with band energies (12 atoms, 36 k-points, with a search for the band edges over many further k-points): 8 s on 16 vCPUs (AMD EPYC).", "Together these used 8.4 vCPU-minutes."]}}